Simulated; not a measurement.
{"formula": "PtSnS4", "space_group": "P2/m", "property": "Mössbauer parameters", "of": {"nucleus": "119Sn"}, "method": {"name": "r²SCAN+rVV10", "program": "dft", "known_error": "In our tests its isomer shifts missed 27 measured ones by 0.12 mm/s on average, and its splittings were typically a quarter off, and too large for tin(II)."}, "notes": ["The parameters are for atoms at rest. Velocities are for the γ ray of 23.87 keV. The splitting has the sign of eQVzz, for the excited level's tabulated quadrupole moment Q of −132 mb (Stone, IAEA, INDC(NDS)-0833, 2021).", "The isomer shift is against CaSnO₃ or SnO₂, from the density at the nucleus by a straight line that is fitted to the measured shifts of 27 sites. How well it ranks similar crystals hasn't been tested.", "Spin–orbit coupling is left out, which can move the gradients at and beside Pt and Sn. In our tests it moved some heavy elements' by next to nothing, and Bi's in Bi₂Se₃ by over half.", "Where the asymmetry is near 1, the signs and Vzz's axis say little.", "The remaining notes are on the crystal's structure and ground state.", "The gap in r²SCAN+rVV10 is typically 20 to 30% too narrow, by our tests."], "caution": "The crystal's structure or ground state is in some doubt; see the notes after the results.", "values": {"sites": {"Sn": {"isomer_shift_mm_per_s": 1.31, "quadrupole_splitting_mm_per_s": 0.49, "Vzz_1e21_V_per_m2": -5.38, "asymmetry": 0.84, "Vzz_axis": "along a"}}}, "structure": {"cell": {"a": 6.223, "b": 3.61, "c": 5.586, "beta": 90.84}, "sites": [["Pt", "1a", 0, 0, 0], ["Sn", "1e", 0.5, 0.5, 0], ["S", "2m", 0.3162, 0, 0.2512], ["S", "2n", 0.1447, 0.5, 0.7693]], "relaxed_in": "r²SCAN+rVV10", "starting_structure": "a calculated one from the Open Quantum Materials Database"}, "ground_state": {"method": "r²SCAN+rVV10", "program": "dft", "energy_above_hull_meV_per_atom": 7, "magnetic_order": "none"}, "notes_on_the_results": {"notes": ["By Löwdin's projections, Sn's valence shell holds 1.21 s and 1.98 p electrons, of which the p orbital along the axis of Vzz holds 0.69 electrons, and the two across it 0.65 each on average. These counts move charge from anions to cations, so they compare only between sites with like neighbours, and to about 0.03 electron. In our tests an imbalance of under 0.2 electron followed the gradient poorly. In a few test crystals an s electron was worth about +3.6 mm/s of shift, and a p electron −0.4.", "The remaining notes are on the crystal's structure and ground state.", "The crystal's relaxation moved far from the starting structure."]}, "run_times": {"this_property": ["r²SCAN+rVV10 single point with electric field gradients (6 atoms, 288 k-points): 12 s on 4 vCPUs (AMD EPYC).", "r²SCAN+rVV10 single point (6 atoms, 288 k-points): 12 s on 4 vCPUs (Intel Xeon).", "Together these used 96 vCPU-seconds."]}}